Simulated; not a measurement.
{"material": "Pm-3m RuAl(110) on I4/mcm CuAl₂(211)", "family": "joints between two conductors", "design": {"substrate": "CuAl2", "film": "RuAl", "fit": 1}, "method": "One abrupt interface between two stoichiometric slabs in vacuum, at 0 K, with the film strained to the substrate. Indices are on the axes of each space group's standard setting. Each crystal was relaxed beforehand in r²SCAN+rVV10 in VASP. The learned potential PET-MAD ranked its faces and endings, and with D3 chose the arrangement, and but for magnetic metals and some other magnets set the film's thinning and inner displacements and each slab's far face, which DFT holds as they are. r²SCAN+rVV10 in our DFT code (PAW, 480 eV, dipole correction) relaxed up to 6 Å on each side of the interface, and the same atoms of each slab alone, for up to three pairs of endings. The values are those of the pair with the highest work of separation less the cost of its two cuts, which is the potential's less what the bare slabs gain in DFT.", "check_against_measurements": {"summary": "The works were compared with published values for 30 pairs. The 6 pairs of solid elements, whose values rest on estimated surface energies, were 0.27 J/m² off (root mean square), but the 24 of a metal on a carbide, nitride or boride, mostly measured as liquid drops and then raised by 28% (the median by which the solid metals' calculated surface energies exceed their liquids' measured surface tensions), were 1.3 J/m² too high on average, and their differences hardly beat predicting none (1.15 against 1.26 J/m²). The work functions of 41 faces, nearly all of elements, were 0.31 eV off, and 0.11 eV too low on average. Works between other compounds, and the distance, are unchecked. About a fifth of the library was added after this comparison: most of its magnets, ordered alloys and semimetals, every crystal of over 24 atoms, and those with Pr, Nd or a noble gas.", "properties": {"work of separation": {"bar": "missed, with an error in a change of 1.18 J/m², against a bar of 0.45 and 1.44 for predicting no change", "least_change_taken_as_resolved": "1.45 J/m²"}, "contact potential": {"bar": "missed, with an error in a change of 0.41 eV, against a bar of 0.30 and 0.82 for predicting no change", "least_change_taken_as_resolved": "0.45 eV"}}}, "warnings": ["Nothing tests how far the two crystals would react in time, or whether this interface could be grown. Other faces, endings or oxygen contents can give very different values."], "caution": "Some of these results are doubtful; see the notes after them.", "substrate": {"formula": "CuAl2", "space_group": "I4/mcm", "lattice_lengths_A": [5.99, 5.99, 4.791], "face": "(211)", "cells_in_the_ending": 1, "outer_planes_before_relaxing": "CuAl, Al₂ at 0.6 Å, CuAl at 1.1 Å, CuAl at 2.4 Å", "on_the_relaxed_bare_face": "each element's outermost atom lies at a depth of 0.0 Å for Cu and 0.4 Å for Al", "bare_work_function_eV": 4.24}, "film": {"formula": "RuAl", "space_group": "Pm-3m", "lattice_lengths_A": [2.979, 2.979, 2.979], "face": "(110)", "cells_in_the_ending": 1, "outer_planes_before_relaxing": "RuAl, RuAl at 2.1 Å", "on_the_relaxed_bare_face": "each element's outermost atom lies at a depth of 0.0 Å for Ru and 0.0 Å for Al", "note": "The lattice lengths are the unstrained crystal's, and the bare levels the strained film's.", "bare_work_function_eV": 4.86}, "fit": "6 cells of RuAl(110) on 2 of CuAl₂(211), with [1-10] along [11-3], in 73.5 Å² and 132 atoms; the film is strained by −0.9% and −1.5% in the plane and +1.0% along its normal", "values": {"work_of_separation_J_per_m2": 4.03, "shortest_distance_across_A": 2.41, "contact_potential_eV": 0.61}, "standard_errors": {}, "definitions": {"work_of_separation_J_per_m2": "The energy to part the interface into two relaxed slabs, with the film still strained.", "shortest_distance_across_A": "The shortest distance between an atom of the substrate and one of the film.", "contact_potential_eV": "The film's work function less the substrate's, on the bare faces that join."}, "search": ["the learned potential PET-MAD, with D3's dispersion, relaxed 32 placings, and has a work of separation of 4.37 J/m² for this one", "CuAl₂ ends, before relaxing and in one cell of its face, in CuAl, Al₂ at 0.6 Å, CuAl at 1.1 Å, CuAl at 2.4 Å", "RuAl ends, before relaxing and in one cell of its face, in RuAl, RuAl at 2.1 Å"], "other_endings": [], "bonding": "shortest distance across 2.41 Å (Ru–Al, the film's atom first); contacts within 1.17 times their covalent radii and 0.7 Å of both atoms' shortest: Ru–Al 21.8 per nm² at 2.41–2.98 Å, Al–Cu 4.1 per nm² at 2.44–2.82 Å, Al–Al 10.9 per nm² at 2.61–2.83 Å, Ru–Cu 10.9 per nm² at 2.62–3.11 Å", "structure": {"cell_A": [[3.538, 7.555, 0.0], [-9.732, 0.0, 0.0], [0.0, 0.0, 35.84]], "symbols": "Cu Al Al Al Al Cu Cu Al Al Al Al Cu Cu Al Al Al Al Cu Cu Al Al Al Al Cu Cu Al Al Al Al Cu Cu Al Al Al Al Cu Cu Al Al Al Al Cu Cu Al Al Al Al Cu Cu Al Al Al Al Cu Cu Al Al Al Al Cu Ru Al Ru Al Ru Al Ru Al Ru Al Ru Al Ru Al Ru Al Ru Al Ru Al Ru Al Ru Al Ru Al Ru Al Ru Al Ru Al Ru Al Ru Al Ru Al Ru Al Ru Al Ru Al Ru Al Ru Al Ru Al Ru Al Ru Al Ru Al Ru Al Ru Al Ru Al Ru Al Ru Al Ru Al Ru Al Ru Al", "substrate_atoms": 60, "positions_from_the_learned_potential_A": [[-2.94, 7.14, 6.68], [-4.05, 3.02, 7.05], [-1.9, 5.01, 7.24], [-8.95, 0.11, 7.13], [-1.64, 1.86, 7.45], [-4.33, 5.42, 7.68], [-0.67, 3.69, 8.95], [-3.15, 7.13, 9.17], [-4.32, 1.49, 9.47], [-3.12, 4.08, 9.59], [-5.64, 6.04, 9.84], [-1.88, 1.94, 10.08], [-3.08, 0.22, 11.26], [-0.66, 3.68, 11.48], [-3.17, 5.61, 11.77], [-0.66, 0.65, 11.88], [-3.17, 2.57, 12.18], [-5.6, 6.04, 12.35], [-1.97, 4.3, 13.61], [-3.14, 0.25, 13.92], [-0.88, 2.06, 14.13], [-4.44, 4.73, 14.09], [-2.05, 6.68, 14.4], [-3.34, 2.61, 14.68], [-4.52, 0.81, 16.07], [-2.57, 4.47, 16.29], [-5.15, 5.96, 16.44], [-2.22, 1.71, 16.59], [-4.86, 3.23, 16.57], [-2.88, 6.9, 16.66], [1.92, 7.14, 6.68], [0.81, 3.02, 7.05], [-6.76, 5.01, 7.24], [-4.08, 0.11, 7.13], [-6.51, 1.86, 7.45], [0.54, 5.42, 7.68], [-5.54, 3.69, 8.95], [1.71, 7.13, 9.17], [0.54, 1.49, 9.47], [1.74, 4.08, 9.59], [-0.77, 6.04, 9.84], [-6.74, 1.94, 10.08], [-7.95, 0.22, 11.26], [-5.52, 3.68, 11.48], [1.69, 5.61, 11.77], [-5.53, 0.65, 11.88], [-8.05, 2.56, 12.14], [-0.74, 6.04, 12.43], [-6.88, 4.31, 13.55], [-7.95, 0.23, 13.96], [-5.73, 2.12, 14.08], [0.48, 4.84, 14.23], [2.88, 6.72, 14.27], [-8.21, 2.6, 14.62], [0.3, 0.77, 16.18], [-7.36, 4.46, 16.34], [-0.42, 5.98, 16.57], [-7.08, 1.7, 16.53], [0.02, 3.22, 16.49], [1.76, 6.87, 16.28], [-4.82, 3.2, 29.16], [-7.03, 1.95, 29.13], [-5.71, 1.32, 27.04], [-6.15, 3.84, 27.07], [-4.82, 3.21, 24.95], [-7.03, 1.95, 24.93], [-5.7, 1.32, 22.82], [-6.15, 3.84, 22.85], [-4.82, 3.21, 20.76], [-7.03, 1.95, 20.67], [-5.68, 1.34, 18.46], [-6.16, 3.85, 18.77], [-3.05, 6.98, 29.16], [-5.26, 5.72, 29.13], [-3.94, 5.09, 27.04], [-7.92, 0.06, 27.07], [-3.05, 6.99, 24.95], [-5.26, 5.73, 24.93], [-3.94, 5.1, 22.82], [-7.92, 0.06, 22.85], [-3.07, 6.99, 20.74], [-5.27, 5.73, 20.65], [-3.94, 5.05, 18.39], [-7.92, 0.05, 18.67], [-7.48, 4.46, 29.16], [0.04, 3.21, 29.13], [-8.36, 2.58, 27.04], [0.93, 5.1, 27.07], [-7.47, 4.47, 24.95], [0.05, 3.21, 24.93], [-8.36, 2.58, 22.81], [0.93, 5.1, 22.85], [-7.48, 4.47, 20.74], [0.05, 3.2, 20.67], [-8.35, 2.61, 18.44], [0.93, 5.1, 18.73], [-9.24, 0.69, 29.16], [1.81, 6.98, 29.13], [-6.59, 6.35, 27.04], [-0.84, 1.32, 27.07], [-9.24, 0.69, 24.95], [1.81, 6.99, 24.93], [-6.59, 6.36, 22.81], [-0.83, 1.32, 22.84], [-9.23, 0.68, 20.71], [1.81, 6.99, 20.66], [-6.61, 6.33, 18.4], [-0.8, 1.29, 18.72], [-0.4, 5.72, 29.16], [-2.61, 4.46, 29.13], [-1.28, 3.84, 27.04], [-1.72, 6.35, 27.07], [-0.4, 5.73, 24.95], [-2.61, 4.47, 24.93], [-1.28, 3.84, 22.82], [-1.73, 6.36, 22.84], [-0.4, 5.72, 20.74], [-2.61, 4.47, 20.69], [-1.3, 3.85, 18.38], [-1.75, 6.37, 18.8], [-2.17, 1.95, 29.16], [-4.38, 0.69, 29.13], [-3.05, 0.06, 27.04], [-3.49, 2.58, 27.07], [-2.17, 1.95, 24.95], [-4.38, 0.69, 24.93], [-3.05, 0.06, 22.82], [-3.49, 2.58, 22.85], [-2.15, 1.95, 20.74], [-4.37, 0.69, 20.69], [-3.06, 0.07, 18.39], [-3.49, 2.57, 18.8]], "relaxed_positions_A": [[-2.94, 7.14, 6.68], [-4.05, 3.02, 7.05], [-1.9, 5.01, 7.24], [-8.95, 0.11, 7.13], [-1.64, 1.86, 7.45], [-4.33, 5.42, 7.68], [-0.67, 3.69, 8.95], [-3.15, 7.13, 9.17], [-4.32, 1.49, 9.47], [-3.12, 4.08, 9.59], [-5.64, 6.04, 9.84], [-1.88, 1.94, 10.08], [-3.08, 0.22, 11.26], [-0.66, 3.68, 11.48], [-3.17, 5.61, 11.77], [-0.66, 0.65, 11.88], [-3.17, 2.58, 12.2], [-5.59, 6.04, 12.36], [-1.94, 4.32, 13.66], [-3.12, 0.28, 13.92], [-0.83, 2.08, 14.18], [-4.44, 4.78, 14.16], [-2.04, 6.69, 14.47], [-3.31, 2.64, 14.72], [-4.48, 0.82, 16.12], [-2.56, 4.46, 16.36], [-5.08, 5.98, 16.52], [-2.18, 1.72, 16.66], [-4.83, 3.22, 16.67], [-2.78, 6.9, 16.79], [1.92, 7.14, 6.68], [0.81, 3.02, 7.05], [-6.76, 5.01, 7.24], [-4.08, 0.11, 7.13], [-6.51, 1.86, 7.45], [0.54, 5.42, 7.68], [-5.54, 3.69, 8.95], [1.71, 7.13, 9.17], [0.54, 1.49, 9.47], [1.74, 4.08, 9.59], [-0.77, 6.04, 9.84], [-6.74, 1.94, 10.08], [-7.95, 0.22, 11.26], [-5.52, 3.68, 11.48], [1.69, 5.61, 11.77], [-5.53, 0.65, 11.88], [-8.04, 2.57, 12.16], [-0.72, 6.04, 12.47], [-6.86, 4.33, 13.56], [-7.92, 0.27, 13.94], [-5.69, 2.14, 14.13], [0.54, 4.93, 14.35], [2.93, 6.74, 14.31], [-8.17, 2.64, 14.67], [0.29, 0.77, 16.26], [-7.29, 4.44, 16.41], [-0.42, 5.96, 16.7], [-7.04, 1.68, 16.59], [0.06, 3.24, 16.55], [1.74, 6.83, 16.3], [-4.79, 3.21, 29.27], [-7.01, 1.96, 29.23], [-5.68, 1.33, 27.14], [-6.12, 3.84, 27.17], [-4.79, 3.22, 25.05], [-7.01, 1.96, 25.04], [-5.68, 1.33, 22.91], [-6.13, 3.85, 22.94], [-4.79, 3.22, 20.85], [-7.0, 1.96, 20.75], [-5.64, 1.35, 18.57], [-6.13, 3.86, 18.87], [-3.03, 6.99, 29.27], [-5.24, 5.73, 29.23], [-3.91, 5.1, 27.14], [-7.89, 0.07, 27.17], [-3.02, 7.0, 25.05], [-5.24, 5.74, 25.04], [-3.92, 5.11, 22.91], [-7.9, 0.08, 22.94], [-3.05, 7.0, 20.85], [-5.24, 5.74, 20.72], [-3.9, 5.05, 18.49], [-7.89, 0.06, 18.75], [-7.45, 4.47, 29.27], [0.07, 3.21, 29.23], [-8.33, 2.58, 27.14], [0.96, 5.1, 27.17], [-7.45, 4.48, 25.05], [0.07, 3.22, 25.04], [-8.33, 2.59, 22.9], [0.96, 5.1, 22.95], [-7.46, 4.49, 20.83], [0.08, 3.21, 20.75], [-8.32, 2.61, 18.51], [0.97, 5.11, 18.82], [-9.22, 0.69, 29.27], [1.84, 6.99, 29.23], [-6.56, 6.36, 27.14], [-0.81, 1.33, 27.17], [-9.22, 0.7, 25.05], [1.84, 6.99, 25.04], [-6.56, 6.37, 22.9], [-0.8, 1.33, 22.93], [-9.2, 0.69, 20.79], [1.84, 7.0, 20.73], [-6.59, 6.35, 18.46], [-0.77, 1.31, 18.81], [-0.37, 5.73, 29.27], [-2.58, 4.47, 29.23], [-1.26, 3.84, 27.14], [-1.7, 6.36, 27.17], [-0.37, 5.74, 25.05], [-2.58, 4.48, 25.04], [-1.26, 3.85, 22.91], [-1.7, 6.36, 22.94], [-0.36, 5.73, 20.83], [-2.58, 4.48, 20.77], [-1.26, 3.86, 18.46], [-1.72, 6.38, 18.93], [-2.14, 1.95, 29.27], [-4.35, 0.7, 29.23], [-3.03, 0.07, 27.14], [-3.47, 2.59, 27.17], [-2.14, 1.96, 25.05], [-4.35, 0.7, 25.04], [-3.02, 0.07, 22.91], [-3.46, 2.58, 22.94], [-2.12, 1.96, 20.82], [-4.34, 0.7, 20.78], [-3.05, 0.09, 18.46], [-3.45, 2.58, 18.88]], "largest_force_eV_per_A": 0.028}, "notes_on_the_results": {"warnings": ["The joined cell has rearranged, moving an atom of Cu in CuAl₂ by 1.4 Å, and another search could end elsewhere."]}, "run_times": ["structure search with the learned potential PET-MAD and D3 (132 atoms): 190 s on 16 vCPUs (AMD EPYC).", "r²SCAN+rVV10 relaxation of a slab in our DFT code, 3 runs (60 to 132 atoms): 44 to 169 s each on 16 vCPUs (AMD EPYC).", "r²SCAN+rVV10 single point of a slab in our DFT code, 3 runs (60 to 132 atoms): 33 to 165 s each on 16 vCPUs (AMD EPYC, Intel Xeon)."]}